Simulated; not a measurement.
{"formula": "Y5Zr", "space_group": "Cm", "property": "altermagnetism and spin splitting", "method": {"name": "r²SCAN", "program": "dft", "known_error": "Its classing of a given order agreed with a second analysis for all 137 antiferromagnets in our tests, so it is as sure as the calculated order and structure."}, "notes": ["The remaining notes are on the crystal's structure and ground state.", "r²SCAN can give a metal moments that are too large, or that the real one lacks, and can choose the wrong order."], "structure": {"cell": {"a": 12.944, "b": 3.584, "c": 8.402, "beta": 104.09}, "sites": [["Y", "2a", 0, 0, 0], ["Y", "2a", 0.0619, 0, 0.5771], ["Y", "2a", 0.3322, 0, 0.646], ["Y", "2a", 0.3759, 0, 0.2655], ["Y", "2a", 0.7193, 0, 0.9306], ["Zr", "2a", 0.6655, 0, 0.3158]], "relaxed_in": "r²SCAN", "starting_structure": "a calculated one from the Alexandria database"}, "values": {"is_altermagnet": false, "largest_spin_moment_within_a_sphere_μB": 0.35}, "ground_state": {"method": "r²SCAN", "program": "dft", "energy_above_hull_meV_per_atom": 69, "magnetic_order": "antiferromagnetic"}, "notes_on_the_results": {"notes": ["In the calculated order, spins are opposed in all of the Y2–Zr pairs at 3.36 Å and in none of the Y2–Y3 pairs at 3.41 Å. An element's sites are numbered as they come in the structure. The real crystal's pattern can be another.", "It isn't an altermagnet, since a translation takes one spin's atoms to the other's, which makes the two spins' bands the same at every k-point. None of the orders that were searched is one."]}}